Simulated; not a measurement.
{"formula": "SrSbSe2F", "space_group": "P4/nmm", "property": "relaxed structure and formation energy", "method": {"name": "r²SCAN+rVV10", "program": "dft", "known_error": "On layered crystals in our tests, it missed measured formation enthalpies by 0.08 eV per atom and volumes by 1.9% on average. Its competing phases and elements may have used any of our builds. Put on one zero, their energies agreed within 0.13 meV per atom in nine of ten, but about one magnetic run in fifty ended in another state."}, "notes": ["A learned potential took the relaxation's first steps, and DFT finished it. No distortion of lower symmetry was looked for, except any that an order of spins or orbitals brings, so the crystal may be unstable against one.", "The values with spin–orbit coupling rest on a further run, with no atom moved. All the others leave it out.", "The hull is built from a list of measured and predicted phases of these elements, in the same method. Most of those were relaxed by a learned potential and then loosely by DFT, which in a few left the potential's cell as it was.", "A label such as Se1 counts that element's sites, in the structure's order.", "Our list of phases has no other structure of this formula, so none was compared.", "Its two gaps alone don't show whether spin–orbit coupling has inverted the bands."], "caution": "Some of these results are doubtful; see the notes after them.", "structure": {"origin_choice": 2, "cell": {"a": 4.082, "c": 14.319}, "sites": [["Sr", "2c", 0.25, 0.25, 0.099], ["Sb", "2c", 0.25, 0.25, 0.6331], ["Se", "2c", 0.25, 0.25, 0.3894], ["Se", "2c", 0.25, 0.25, 0.8094], ["F", "2a", 0.75, 0.25, 0]], "relaxed_in": "r²SCAN+rVV10", "before_relaxation": {"source": "a calculated one from the Materials Project", "space_group": "P4/nmm", "origin_choice": 2, "cell": {"a": 4.124, "c": 14.757}, "sites": [["Sr", "2c", 0.25, 0.25, 0.0983], ["Sb", "2c", 0.25, 0.25, 0.6371], ["Se", "2c", 0.25, 0.25, 0.3874], ["Se", "2c", 0.25, 0.25, 0.8103], ["F", "2a", 0.75, 0.25, 0]]}}, "values": {"formation_energy_eV_per_atom": -1.915, "energy_above_hull_meV_per_atom": 0, "cohesive_energy_eV_per_atom": 4.12, "band_gap_eV": 0.0, "states_at_fermi_level_per_eV_per_atom": 0.005, "unenhanced_sommerfeld_coefficient_mJ_per_K2_per_mol_of_atoms": 0.013, "density_g_per_cm3": 5.38, "volume_Å3_per_atom": 23.86, "magnetic_order": "none", "formation_energy_with_spin_orbit_eV_per_atom": -1.911, "band_gap_with_spin_orbit_eV": 0.05, "dimensions_of_bonding": 2, "is_polar": false, "nearest_neighbours_Å": {"Sr–F": 2.48, "Sb–Se": 2.52}, "neighbours": {"Sr": "4 F at 2.48 Å and 4 Se at 3.17 Å", "Sb": "6 Se (1 at 2.52, 4 at 2.90 and 1 at 3.49 Å) [SbSe₅ square pyramid]", "Se1": "5 Sb (4 at 2.90 and 1 at 3.49 Å)", "Se2": "1 Sb at 2.52 Å and 4 Sr at 3.17 Å", "F": "4 Sr at 2.48 Å"}, "lowest_mixture_of_other_formulas": [{"formula": "Sr3Sb4Se9", "space_group": "Pna2_1", "share_of_atoms": 0.533, "formation_energy_eV_per_atom": -1.088, "structure_is_by_analogy": true}, {"formula": "SrF2", "space_group": "Fm-3m", "share_of_atoms": 0.3, "formation_energy_eV_per_atom": -4.284, "structure_is_from": "the Materials Project"}, {"formula": "Sb2Se3", "space_group": "Pnma", "share_of_atoms": 0.167, "formation_energy_eV_per_atom": -0.289, "structure_is_from": "the Materials Project"}], "energy_above_that_mixture_meV_per_atom": -2}, "notes_on_the_results": {"notes": ["The states at the Fermi level are averaged over about 0.1 eV. The mesh of k-points doesn't resolve so few, so they and the Sommerfeld coefficient are only rough.", "Through its 4 Se and 4 F, Sr shares faces with 4 Sr, edges with 4 Sr, and corners with 4 Sr and 4 Sb. Through its 6 Se, Sb shares edges with 8 Sb, and corners with 4 Sr and 4 Sb (Sb–Se–Sb 167°).", "The strongest bonds, judged by their lengths, form layers, and the shortest contact between those is Sb–Se at 3.49 Å.", "The formation energy is relative to fcc Sr (ferromagnetic in r²SCAN+rVV10, unlike the real metal; the moments lower that metal by about 8 meV per Sr atom), rhombohedral Sb, trigonal Se and F₂ molecules.", "The relaxed crystal is itself among the listed phases, one from the Materials Project, and the Materials Project or the COD lists a sample in its space group.", "No moments survive from a start with parallel spins.", "Any gap is under 0.05 eV, as the valence and conduction bands touch or nearly do. They are at most 0.03 eV apart.", "Its bands, in r²SCAN+rVV10, touch or overlap only slightly, and that functional can close a real gap."]}, "run_times": {"relaxation_and_ground_state": ["r²SCAN+rVV10 single point, 3 runs (10 atoms): from 5 s (50 k-points, spin-polarised, light settings) to 14 s (36 k-points, spin-polarised) on 4 vCPUs, summing to 27 s.", "r²SCAN+rVV10 relaxation, 2 runs (10 atoms): 23 s (72 k-points, 8 steps) and 33 s (243 k-points, 5 steps) on 4 vCPUs (Intel Xeon Platinum 8488C).", "r²SCAN+rVV10 single point with band energies, 5 runs (10 atoms, 128 k-points): from 8 s (bands at 39 k-points) to 51 s (bands at 80 k-points) on 4 vCPUs, summing to 2.1 min.", "r²SCAN+rVV10 single point with density of states (10 atoms, 98 k-points, 784-point k-mesh for the density of states): 14 s on 4 vCPUs (AMD EPYC 9R45).", "r²SCAN+rVV10+SOC single point with density of states (10 atoms, 98 k-points, 784-point k-mesh for the density of states): 84 s on 4 vCPUs (Intel Xeon 6975P-C).", "r²SCAN+rVV10+SOC single point with band energies (10 atoms, 98 k-points, bands at 11 k-points): 24 s on 4 vCPUs (Intel Xeon 6975P-C).", "r²SCAN+rVV10+SOC single point with band energies (10 atoms, 98 k-points, with a search for the band edges over many further k-points): 4 s on one H100 GPU.", "Together these used 22 vCPU-minutes and 4 s of an H100."]}}